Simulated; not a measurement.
{"formula": "InSe", "space_group": "I4/mmm", "property": "band gap", "method": {"name": "HSE06, without phonons or spin–orbit coupling, but for the values that name the coupling", "program": "dft"}, "notes": ["HSE06's band edges were sought on its k-mesh, at points where the ground state's bands lie at or near their edges, and where its own levels pointed to a narrower gap. So a place that symmetry doesn't fix is usually taken from those bands, and is only rough.", "The change that spin–orbit coupling makes to the gap is from HSE06 made self-consistent with it.", "Coordinates of k are in the reciprocal axes of the conventional cell."], "caution": "The crystal's structure or ground state is in some doubt; see the notes after the results.", "structure": {"cell": {"a": 4.173, "c": 11.504}, "sites": [["In", "4e", 0, 0, 0.1228], ["Se", "4e", 0, 0, 0.3528]], "relaxed_in": "r²SCAN", "starting_structure": "a calculated one from the Materials Cloud three-dimensional crystals database, as copied in the data set Massive Atomic Diversity"}, "values": {"band_gap_eV": 0.13, "gap_type": "indirect", "valence_top_at": "near k = (0.38, 0, 0)", "conduction_bottom_at": "zone-boundary point k = (0.5, 0.5, 0.5)", "least_direct_gap_eV": 1.37, "least_direct_gap_at": "near k = (0, 0, 0.83)", "band_gap_with_spin_orbit_eV": 0.13, "least_direct_gap_with_spin_orbit_eV": 1.32}, "measured": ["Measured on InSe (phase not stated): band gap 1.26 eV (direct).", "Measured on InSe (phase not stated): band gap 1.32 eV (0 K).", "Measured on InSe (R3m): band gap 1.22 eV (modulated reflectance at room temperature).", "Measured on InSe (rhombohedral, R3m): smallest direct gap 1.35 eV."], "ground_state": {"method": "r²SCAN", "program": "dft", "energy_above_hull_meV_per_atom": 76, "band_gap_eV": 0.0, "magnetic_order": "none"}, "notes_on_the_results": {"notes": ["The remaining notes are on the crystal's structure and ground state.", "The crystal lies 76 meV per atom above another structure of this formula, one from the Materials Project in space group P6_3/mmc.", "The ground state's bands, in r²SCAN, touch or overlap only slightly, and that functional can close a real gap."], "on_the_method": {"known_error": "In our tests on 27 semiconductors to which it gave under 1 eV, HSE06 missed the measured gap by 0.2 eV on average."}}, "run_times": {"this_property": ["HSE06 single point with band energies (4 atoms, 147 k-points, bands at 5 k-points): 40 s on 16 vCPUs (AMD EPYC).", "r²SCAN+SOC single point with band energies (4 atoms, 256 k-points, with a search for the band edges over many further k-points): 23 s on 16 vCPUs (AMD EPYC).", "HSE06+SOC single point with band energies (4 atoms, 147 k-points, bands at 3 k-points): 2.3 min on 16 vCPUs (AMD EPYC).", "Together these used 54 vCPU-minutes."]}}